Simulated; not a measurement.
{"material": "amorphous Ge₄₄Si₂₆Se₃₀", "nominal_atomic_percent": {"Ge": 44.0, "Se": 30.0, "Si": 26.0}, "how_its_cells_were_made": "A learned potential (a NEP) cooled 6 melts of about 100 atoms (starting temperature 1200 K) at 0.7 K/ps, under 0.3 GPa, and another, PET-MAD, annealed them. VASP, in r²SCAN+rVV10 without spin, then relaxed each glass's atoms and volume at 0 K. The melts were cooled under a load, which was chosen to bring six trial glasses near their measured densities. So fast a quench leaves more disorder than a real glass has, and the composition may really crystallise or unmix.", "cell": "Number 1 of 6. One cell's values scatter about the glass's.", "atoms_in_the_cell": {"Ge": 44, "Se": 30, "Si": 26}, "structure": {"method": "A learned potential's quench, last relaxed in r²SCAN+rVV10 by our DFT code.", "cubic_cell_side_angstrom": 13.362, "positions_angstrom": {"Ge": [[11.66, 9.92, 5.8], [6.4, 9.98, 8.72], [8.25, 1.82, 0.96], [9.6, 9.5, 0.07], [12.46, 12.56, 3.38], [8.84, 9.79, 9.17], [0.22, 12.59, 7.83], [3.17, 1.67, 6.98], [1.89, 2.52, 9.82], [0.57, 1.11, 4.01], [0.43, 5.33, 12.44], [4.52, 1.47, 13.17], [7.54, 5.94, 11.04], [8.53, 3.59, 12.7], [13.23, 1.42, 8.76], [2.62, 11.22, 1.38], [9.07, 8.14, 7.31], [1.61, 13.34, 5.97], [0.39, 11.46, 0.12], [8.55, 11.92, 3.06], [6.05, 7.03, 5.17], [11.57, 2.43, 7.3], [6.02, 1.5, 1.73], [11.84, 12.67, 1.06], [3.29, 8.91, 0.45], [5.1, 1.96, 5.4], [4.6, 4.26, 8.76], [7.07, 5.24, 3.66], [3.32, 12.59, 12.57], [6.18, 7.94, 10.25], [4.34, 6.65, 9.31], [7.4, 3.44, 10.29], [8.76, 3.81, 4.8], [5.31, 12.88, 4.91], [5.36, 3.33, 3.29], [0.84, 11.21, 9.77], [10.0, 4.89, 0.84], [13.14, 10.22, 3.89], [9.63, 8.78, 5.01], [5.42, 3.5, 11.9], [9.58, 2.05, 3.04], [11.36, 11.98, 7.13], [7.66, 8.35, 1.29], [11.51, 6.26, 12.96]], "Se": [[11.12, 12.12, 11.02], [12.69, 8.11, 7.04], [5.5, 11.15, 1.36], [6.15, 11.89, 10.26], [2.36, 3.88, 7.67], [10.03, 3.64, 8.75], [6.98, 12.13, 6.5], [12.6, 3.92, 5.72], [2.68, 0.34, 2.85], [3.66, 6.66, 5.4], [0.98, 2.22, 13.36], [4.31, 7.39, 1.95], [12.46, 9.07, 10.47], [11.33, 2.38, 11.95], [5.2, 9.12, 12.26], [0.86, 6.67, 3.04], [3.76, 0.86, 9.12], [8.35, 13.23, 12.91], [7.14, 6.66, 7.36], [8.67, 0.43, 9.3], [7.22, 2.65, 6.57], [6.1, 9.36, 4.68], [2.29, 7.81, 9.17], [1.59, 7.8, 12.49], [11.5, 3.32, 2.17], [6.63, 5.19, 13.32], [3.59, 4.87, 11.09], [3.38, 9.97, 6.97], [0.02, 5.19, 9.98], [3.15, 3.98, 2.58]], "Si": [[10.93, 6.67, 7.41], [8.82, 6.39, 2.3], [12.41, 8.1, 2.88], [6.29, 12.72, 2.74], [2.79, 7.88, 3.6], [2.87, 10.04, 9.25], [9.58, 11.81, 0.86], [11.2, 5.52, 9.41], [10.35, 0.58, 6.21], [12.18, 1.67, 0.59], [10.73, 5.23, 5.55], [8.06, 9.59, 3.42], [12.42, 0.64, 10.83], [4.31, 10.9, 11.01], [2.25, 10.25, 3.71], [9.97, 11.9, 9.05], [11.63, 8.37, 0.69], [1.01, 12.79, 11.62], [2.81, 2.09, 1.37], [13.21, 9.29, 12.68], [3.23, 11.66, 5.42], [10.56, 6.88, 3.87], [10.04, 8.91, 11.05], [8.21, 0.58, 7.08], [10.28, 13.33, 4.02], [9.96, 6.57, 11.15]]}}, "density": {"method": "The volume that VASP's r²SCAN+rVV10 gave after the learned potential's quench.", "known_error": "It was about 4% under the measured density in 32 chalcogenide glasses and films.", "g_per_cm3": 4.38}, "thermal_conductivity": {"method": "Calculated by the harmonic theory of Allen and Feldman, in r²SCAN+rVV10 without spin, by our plane-wave PAW DFT code. That relaxed the cell's atoms again at its volume, to 0.003 eV/Å, and found its force constants by perturbation theory, at 300 eV and Γ. They were interpolated to 4×4×4 wavevectors, with the long-ranged forces of the Born charges. A mode's diffusivity sums its couplings to the others by the heat flux, and we gave that sum's delta function a Gaussian's standard deviation of 0.56 meV, which is four spacings of the lower half of the modes. The modes have Bose–Einstein statistics, and the structure is frozen at every temperature. Anharmonicity, the long free paths of sound waves, any electrons' heat and a film's interfaces are left out.", "known_error": "It usually reads low, and it failed its check on changes. For about 35 chalcogenide glasses and films at room temperature, it gave a median of about 0.75 of the measured value, and 0.6 to 1.15 for eight in ten. Most bulk selenides read about 0.7, as did Ge₂Sb₂Te₅, the best-measured film, while one laboratory's films and two Te-rich glasses mostly read high. It followed the changes among bulk Ge–Ga–Se glasses, but among like tellurides it did worse than assuming none. Other temperatures are unchecked, and many such glasses soften or crystallise below 600 K.", "at_300_k_w_per_m_k": 0.258, "along_x_y_and_z_at_300_k_w_per_m_k": [0.249, 0.263, 0.263], "by_temperature_w_per_m_k": {"100 K": 0.218, "150 K": 0.24, "200 K": 0.25, "250 K": 0.255, "300 K": 0.258, "400 K": 0.261, "500 K": 0.263, "600 K": 0.264}}, "dielectric_response": {"method": "Perturbation theory in r²SCAN+rVV10 by our DFT code, on one shifted k-point, with the ions' part from the harmonic modes at Γ. One soft mode can dominate that part in a cell.", "known_error": "These weren't checked against measurements, and defect levels in a quenched cell's gap can inflate them. In 99 chalcogenide cells the electronic constant was a median 6% above that of a method in VASP, and the static one 9%. In this cell, the program warned that the k-points may be too few for this response.", "electronic_dielectric_constant": 15.6, "static_dielectric_constant": 20.3, "mean_born_charges_e": {"Ge": 0.77, "Se": -2.0, "Si": 0.99}}, "run_times": ["r²SCAN+rVV10 relaxation, perturbation theory with a field and Allen–Feldman sums in our DFT code (100 atoms): 560 s on 16 vCPUs (AMD EPYC)."]}